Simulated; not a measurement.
{"formula": "La4AlGe3", "space_group": "Pmm2", "property": "orbital make-up of the electronic states", "method": {"name": "r²SCAN, with Löwdin's projections of the states", "program": "our DFT code", "known_error": "In our tests on 61 crystals, our DFT code and VASP agreed within 0.05 eV on a centre and 1 point on a share nine times in ten, but another choice of orbitals often changes a share by 10 to 60% of itself, and typically moves a centre by 0.1 eV, or by 0.3 for an early metal's d and 0.7 for a metal's p."}, "notes": ["Our DFT code projects the states on free atoms' orbitals, made orthogonal by Löwdin's method, and our own script averages over energy, so counts and shares are approximate.", "A shell's centre is the mean energy of the middle 80% of its filled states, over all its element's atoms, and its marks are the means around their 10% and 90% points. Its count includes its share of the bonds, so a formally empty shell has one too.", "Energies are from the Fermi level, and states are counted down to −12 eV, or −17 for La 5d, Al 3p, Ge 4s and Ge 4p. A shell may have gaps between its marks, so its centre is a mean and needn't be a level. Weight in a distant band can pull a mark far out, and the centre too.", "Densities of states are of both spins, and are converged to about 5%, except beside narrow peaks and in dips. Those at the Fermi level are averaged over about 0.1 eV, so beside a steep edge they take in its tail.", "The rest of the states lies in shells that aren't named, such as most elements' outer s, or in no orbital, as between the atoms. Most metals' empty p shells aren't projected on, so their neighbours' counts and shares take in part of that weight.", "The d shell of La is wide enough to take in part of the neighbours' states, so its weight in the filled states and at the Fermi level can be too high.", "The f shell of La is empty in the free atom, so its count is mixed in from other states, and its weight in the filled states and at the Fermi level depends much on the projection.", "The remaining notes are on the crystal's structure and ground state.", "r²SCAN can give a metal moments that are too large, or that the real one lacks, and can choose the wrong order."], "structure": {"cell": {"a": 4.159, "b": 4.596, "c": 11.567}, "sites": [["La", "1a", 0, 0, 0], ["La", "1b", 0, 0.5, 0.4948], ["La", "1c", 0.5, 0, 0.2798], ["La", "1d", 0.5, 0.5, 0.7831], ["Al", "1a", 0, 0, 0.7042], ["Ge", "1b", 0, 0.5, 0.2128], ["Ge", "1c", 0.5, 0, 0.567], ["Ge", "1d", 0.5, 0.5, 0.0677]], "relaxed_in": "r²SCAN", "starting_structure": "a calculated one from the Alexandria database"}, "values": {"filled_shells": {"La 5d": {"electrons_per_atom": 2.1, "centre_eV": -1.66, "lower_mark_eV": -5.9, "upper_mark_eV": -0.3}, "La 4f": {"electrons_per_atom": 0.1, "centre_eV": -1.45, "lower_mark_eV": -4.5, "upper_mark_eV": -0.2}, "Al 3p": {"electrons_per_atom": 2.1, "centre_eV": -1.83, "lower_mark_eV": -6.7, "upper_mark_eV": -0.4}, "Ge 4s": {"electrons_per_atom": 1.3, "centre_eV": -8.39, "lower_mark_eV": -10.1, "upper_mark_eV": -5.4}, "Ge 4p": {"electrons_per_atom": 2.8, "centre_eV": -2.35, "lower_mark_eV": -5.0, "upper_mark_eV": -1.0}}, "states_at_the_fermi_level_per_eV_per_atom": 0.53, "mean_states_per_eV_per_atom_in_ranges_from_the_fermi_level": {"−1.5 to 0 eV": 0.67, "−0.3 to 0 eV": 0.53, "0 to 0.3 eV": 0.57, "0 to 1.5 eV": 0.76}, "shares_at_the_fermi_level_percent": {"La 5d": 66, "Ge 4p": 13, "Al 3p": 7, "La 4f": 7, "Ge 4s": 2, "the rest": 6}, "states_at_the_fermi_level_per_eV_per_atom_of_its_element": {"La 5d": 0.69, "La 4f": 0.071, "Al 3p": 0.3, "Ge 4s": 0.022, "Ge 4p": 0.18}}, "ground_state": {"method": "r²SCAN", "program": "our DFT code", "energy_above_hull_meV_per_atom": 64, "magnetic_order": "ferrimagnetic", "kind_of_order_is_decided_in_this_method": false}, "notes_on_the_results": {"notes": ["Within 1.5 eV of the Fermi level the density of states, per eV and atom and averaged over about 0.1 eV, is highest (1.30) at the upper end of that range. Within 1.5 eV of the Fermi level it is lowest (0.39) at −0.95 eV."]}, "run_times": {"this_property": ["Our DFT code, r²SCAN single point with density of states (8 atoms, 216 k-points, 1,344-point k-mesh for the density of states, spin-polarised): 2.2 min on 16 vCPUs (AMD EPYC)."]}}